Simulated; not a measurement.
{"formula": "Y6AsP2S3", "space_group": "C2/m", "property": "orbital make-up of the electronic states", "method": {"name": "r²SCAN, with Löwdin's projections of the states", "program": "our DFT code", "known_error": "In our tests on 61 crystals, our DFT code and VASP agreed within 0.05 eV on a centre and 1 point on a share nine times in ten, but another choice of orbitals often changes a share by 10 to 60% of itself, and typically moves a centre by 0.1 eV, or by 0.3 for an early metal's d and 0.7 for a metal's p."}, "notes": ["Our DFT code projects the states on free atoms' orbitals, made orthogonal by Löwdin's method, and our own script averages over energy, so counts and shares are approximate.", "A shell's centre is the mean energy of the middle 80% of its filled states, over all its element's atoms, and its marks are the means around their 10% and 90% points. Its count includes its share of the bonds, so a formally empty shell has one too.", "Energies are from the Fermi level, and states are counted down to −17 eV. A shell may have gaps between its marks, so its centre is a mean and needn't be a level. Weight in a distant band can pull a mark far out, and the centre too.", "Densities of states are of both spins, and are converged to about 5%, except beside narrow peaks and in dips. Those at the Fermi level are averaged over about 0.1 eV, so beside a steep edge they take in its tail.", "The rest of the states lies in shells that aren't named, such as most elements' outer s, or in no orbital, as between the atoms. Most metals' empty p shells aren't projected on, so their neighbours' counts and shares take in part of that weight.", "The d shell of Y is wide enough to take in part of the neighbours' states, so its weight in the filled states and at the Fermi level can be too high."], "structure": {"cell": {"a": 17.364, "b": 3.983, "c": 7.967, "beta": 103.14}, "sites": [["Y", "4i", 0.1676, 0, 0.0915], ["Y", "4i", 0.169, 0, 0.5784], ["Y", "4i", 0.4975, 0, 0.7473], ["As", "2a", 0, 0, 0], ["P", "4i", 0.3331, 0, 0.6662], ["S", "2c", 0, 0, 0.5], ["S", "4i", 0.334, 0, 0.1665]], "relaxed_in": "r²SCAN", "starting_structure": "a calculated one from the Alexandria database"}, "values": {"filled_shells": {"Y 4d": {"electrons_per_atom": 2.0, "centre_eV": null, "lower_mark_eV": null, "upper_mark_eV": -0.5}, "As 4s": {"electrons_per_atom": 1.5, "centre_eV": -11.46, "lower_mark_eV": -11.7, "upper_mark_eV": -10.8}, "As 4p": {"electrons_per_atom": 3.9, "centre_eV": -3.26, "lower_mark_eV": -4.6, "upper_mark_eV": -2.5}, "P 3p": {"electrons_per_atom": 4.0, "centre_eV": -3.42, "lower_mark_eV": -4.6, "upper_mark_eV": -2.7}, "S 3p": {"electrons_per_atom": 4.7, "centre_eV": -5.22, "lower_mark_eV": -6.1, "upper_mark_eV": -3.9}}, "states_at_the_fermi_level_per_eV_per_atom": 0.32, "mean_states_per_eV_per_atom_in_ranges_from_the_fermi_level": {"−1.5 to 0 eV": 0.16, "−0.3 to 0 eV": 0.27, "0 to 0.3 eV": 0.31, "0 to 1.5 eV": 0.47}, "shares_at_the_fermi_level_percent": {"Y 4d": 82, "S 3p": 6, "P 3p": 4, "As 4p": 2, "the rest": 6}, "states_at_the_fermi_level_per_eV_per_atom_of_its_element": {"Y 4d": 0.52, "As 4s": 0.004, "As 4p": 0.089, "P 3p": 0.069, "S 3p": 0.071}}, "ground_state": {"method": "r²SCAN", "program": "our DFT code", "energy_above_hull_meV_per_atom": 4, "magnetic_order": "none"}, "notes_on_the_results": {"notes": ["Part of Y 4d lies far down, among the s bands, which pull its lower mark down to −10.3 eV, and can pull its centre too, which comes out at −3.97 eV, so neither is given as a value.", "Within 1.5 eV of the Fermi level the density of states, per eV and atom and averaged over about 0.1 eV, is highest (0.69) at the upper end of that range. Within 1.5 eV of the Fermi level it is lowest (0.035) at the lower end of that range."]}, "run_times": {"this_property": ["Our DFT code, r²SCAN single point with density of states (12 atoms, 405 k-points, 2,601-point k-mesh for the density of states): 1.7 min on 16 vCPUs (Intel Xeon)."]}}